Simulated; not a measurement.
{"material": "amorphous SiO₂/largely crystalline HfO₂ with an oxide layer of 75% Ce and 25% Ta", "family": "dipole layers between amorphous silica and largely crystalline hafnia", "design": {"dopant": "Ce", "codopant": "Ta", "share": 25}, "added_cations_1e14_per_cm2": {"Ce": 5.44, "Ta": 1.81}, "method": "Learned potentials made this structure. NEP89 quenched the two films, and PET-MAD relaxed them, and then, with every mass set to 25 u, melted the middle of the stack at 5000 K, held it at 3200 K for 4.5 ps, cooled it to 1400 K in 9 ps and then to 100 K, and relaxed it. r²SCAN at 500 eV (PAW, Γ point, dipole correction) then relaxed it for up to 12 steps, towards 0.12 eV/Å. Atoms tagged 0 stayed where the potentials put them, and those tagged 2 moved as one body. The undoped stacks' and crystalline oxides' values were calculated beforehand in the DFT code, with the same PAW files. A threshold shift is the vacuum step of a blank, which is the same stack with a layer of HfO₂, less this stack's.", "check_against_measurements": "This method missed its check: for six elements, differences between mean shifts were 0.32 V off, where 0.25 was allowed and predicting no change gives 0.44. That supports a large change's direction, and not its size. The other quantities are unchecked. No measured shift was compared for Ce.", "limits": "There is no silicon channel, gate metal or fixed charge, and the layer was put at the interface by hand. The potentials have no explicit long-range electrostatics. PET-MAD's energies favour large dipoles more than r²SCAN's do, so it probably exaggerates differences between layers. The slab's free faces can set its gap. The melt's height is fixed by an assumed volume for each oxide, which the added thickness mostly repeats.", "note": "This is one small glass. Its step scatters from glass to glass by 0.6 to 1.2 V, depending on the layer, so only the mean of many is a prediction. A state's shares are as the DFT code divides it among the atoms, and another division would give other shares.", "zero_of_the_shifts": "The blank only adds HfO₂ to HfO₂, which should shift nothing, yet its vacuum step lies 0.26 ± 0.05 V from that of the stack with no layer, for an unknown cause. So the zero of these shifts is unsure by about that much, and those from the blank were mostly more negative than the measured ones.", "threshold_shift_of_all_cells_V": {"mean": -0.373, "standard_error": 0.055, "cells": 120, "mean_from_the_stack_with_no_layer": -0.098}, "r2SCAN": {"vacuum_step_hafnia_less_silica_eV": -0.484, "slab_gap_eV": 0.778, "highest_filled_state_shares": {"O": 0.95, "Si": 0.0, "Hf": 0.05, "Ta": 0.0, "Ce": 0.0}, "lowest_empty_state_shares": {"O": 0.04, "Si": 0.0, "Hf": 0.0, "Ta": 0.0, "Ce": 0.96}, "threshold_shift_V": -0.57, "largest_force_left_eV_per_angstrom": 0.104, "dopants": {"Ce": {"effective_coordination_number": 5.04, "oxygen_bond_angstrom": 2.223, "share_of_its_oxygens_on_Si": 0.5, "share_of_its_oxygens_on_Hf": 0.31}, "Ta": {"effective_coordination_number": 4.85, "oxygen_bond_angstrom": 1.911, "share_of_its_oxygens_on_Si": 0.12, "share_of_its_oxygens_on_Hf": 0.25}}, "Si_O_Si_bridges": 40, "oxygens_on_one_Si": 16, "O_O_bonds": 0}, "structure_from_the_learned_potentials": {"cell_angstrom": [10.5, 10.5, 30.0], "elements": "O Si O O O Si Si Si Si O O Si O O Si O O Si O O O Si O O O O O Si Si Si O O O O O Si O Si O Si O O O Si Si O O O Si Si O O Si O Si O O O O O O Si O O Si O O O O O O Si Hf O O Hf O Hf O Hf O O Hf O Hf O O O O O Hf Hf Hf O O Hf O O O Hf O Hf O Hf O O O O Hf Hf Hf Hf O Hf O O O Hf O O O O O Hf O Hf O O O O Hf O O O O Hf O O O O O Hf O O O O O O O Ta O O O Ce O O O O O O O Ce Ce O Ce Ce O Ta Ce", "tags": "0001011010000111101011011110001101000101110000011001111010000110010101112222112111222211111122212211222211112211122221122121221111122111212222111111111111111111111111111", "positions_angstrom": [[9.705, 2.914, 5.446], [5.353, 4.503, 6.857], [2.316, 9.972, 5.971], [6.334, 3.73, 10.766], [0.91, 6.389, 7.787], [5.673, 9.47, 14.497], [6.005, 10.257, 11.645], [0.956, 6.766, 6.188], [2.509, 8.557, 10.965], [6.154, 0.969, 8.052], [7.594, 1.298, 5.884], [10.492, 2.656, 8.596], [0.578, 3.699, 7.501], [8.395, 8.396, 10.433], [3.916, 1.918, 11.477], [1.701, 8.945, 12.342], [2.275, 10.027, 10.216], [9.18, 1.547, 6.223], [5.508, 9.995, 10.116], [6.654, 5.392, 6.478], [0.775, 6.147, 18.879], [2.772, 9.495, 15.465], [1.204, 1.643, 8.974], [3.784, 5.014, 14.478], [9.657, 9.285, 12.688], [6.829, 3.021, 13.189], [7.994, 0.885, 18.955], [7.882, 5.614, 7.483], [3.874, 9.891, 6.508], [2.011, 6.292, 8.972], [1.71, 7.497, 10.044], [2.377, 6.319, 12.668], [5.508, 2.968, 6.34], [4.905, 2.917, 15.749], [10.183, 0.298, 5.873], [0.75, 9.684, 6.436], [4.953, 0.424, 5.805], [8.131, 6.969, 9.769], [9.308, 1.839, 7.821], [3.564, 3.785, 15.555], [10.169, 10.462, 10.452], [2.357, 1.812, 11.924], [0.666, 5.363, 5.364], [6.073, 1.426, 6.487], [3.725, 6.947, 6.67], [9.153, 5.271, 6.638], [5.13, 4.514, 8.478], [1.535, 5.002, 9.851], [10.484, 4.859, 10.502], [10.303, 4.247, 6.18], [4.221, 5.457, 6.212], [9.971, 3.432, 9.899], [0.979, 0.071, 9.406], [0.09, 4.742, 12.089], [6.35, 4.781, 9.578], [3.804, 10.355, 8.072], [7.601, 0.075, 11.52], [2.442, 7.147, 5.734], [4.506, 8.368, 6.433], [0.769, 9.697, 8.07], [0.193, 8.203, 5.97], [8.934, 9.661, 11.292], [4.276, 3.389, 12.141], [7.91, 7.113, 8.134], [4.909, 0.551, 9.021], [8.059, 2.289, 15.774], [7.689, 4.542, 8.704], [4.212, 1.768, 9.872], [3.37, 6.848, 8.266], [3.957, 8.061, 11.403], [9.45, 6.06, 10.11], [5.838, 3.941, 12.304], [0.866, 6.528, 24.197], [0.857, 2.526, 22.629], [0.865, 5.051, 22.813], [4.364, 1.274, 24.21], [1.087, 5.742, 14.773], [6.246, 10.16, 19.249], [2.615, 5.378, 24.629], [0.916, 2.257, 20.425], [2.87, 4.359, 16.879], [5.878, 7.992, 15.14], [6.113, 3.937, 23.103], [6.115, 0.126, 24.636], [0.862, 1.271, 24.209], [7.861, 10.305, 22.815], [6.018, 1.179, 20.551], [2.613, 3.587, 20.954], [2.529, 8.95, 20.892], [0.719, 8.824, 18.981], [6.13, 4.989, 19.219], [4.393, 2.439, 20.545], [7.864, 6.527, 24.2], [4.36, 7.775, 22.622], [0.864, 10.306, 22.808], [9.606, 4.92, 19.258], [2.612, 2.568, 24.584], [7.859, 2.527, 22.624], [7.834, 3.703, 19.037], [2.428, 9.989, 18.996], [6.116, 7.817, 24.577], [7.863, 1.276, 24.208], [4.364, 10.302, 22.82], [2.614, 3.936, 23.108], [9.6, 3.655, 20.958], [0.754, 0.809, 18.917], [7.85, 6.266, 18.847], [6.127, 6.409, 20.722], [6.113, 9.189, 23.105], [9.613, 9.192, 23.094], [9.614, 10.219, 19.406], [6.214, 1.597, 16.206], [2.633, 6.447, 20.656], [4.364, 6.522, 24.204], [2.607, 7.82, 24.574], [9.606, 2.572, 24.586], [7.859, 7.777, 22.615], [0.864, 7.469, 20.482], [1.379, 10.048, 14.732], [9.615, 5.382, 24.627], [4.363, 5.051, 22.814], [9.653, 1.15, 20.836], [9.614, 7.822, 24.564], [4.36, 7.586, 20.465], [4.36, 2.523, 22.624], [2.612, 9.188, 23.1], [7.853, 8.862, 18.851], [4.158, 10.053, 14.783], [9.573, 6.384, 20.73], [6.198, 8.926, 20.975], [7.85, 7.541, 20.496], [9.615, 0.128, 24.625], [6.114, 5.376, 24.628], [9.541, 8.93, 20.971], [2.502, 2.872, 14.694], [7.89, 2.32, 20.484], [2.609, 0.125, 24.628], [5.514, 0.657, 17.702], [7.863, 5.054, 22.812], [0.866, 7.776, 22.611], [6.11, 2.568, 24.578], [9.612, 3.939, 23.108], [6.15, 3.708, 20.995], [2.89, 1.169, 20.1], [4.405, 9.126, 19.116], [4.586, 3.601, 18.957], [2.718, 7.937, 14.932], [9.407, 7.095, 15.23], [10.347, 3.476, 14.608], [8.531, 2.903, 14.113], [5.012, 0.937, 12.178], [8.244, 4.834, 14.505], [5.77, 5.485, 12.7], [0.742, 7.716, 13.884], [9.398, 5.063, 17.166], [4.465, 6.269, 18.866], [9.458, 1.614, 13.05], [6.651, 0.136, 14.961], [6.689, 6.278, 10.198], [0.713, 3.58, 18.979], [2.691, 9.815, 17.018], [7.396, 6.826, 16.605], [2.629, 4.954, 18.888], [6.279, 5.36, 17.028], [1.956, 4.251, 13.19], [0.778, 0.563, 12.904], [5.868, 9.158, 12.87], [9.883, 5.194, 15.42], [4.332, 6.92, 13.322]]}, "structure_after_r2SCAN": {"cell_angstrom": [10.5, 10.5, 30.0], "elements": "O Si O O O Si Si Si Si O O Si O O Si O O Si O O O Si O O O O O Si Si Si O O O O O Si O Si O Si O O O Si Si O O O Si Si O O Si O Si O O O O O O Si O O Si O O O O O O Si Hf O O Hf O Hf O Hf O O Hf O Hf O O O O O Hf Hf Hf O O Hf O O O Hf O Hf O Hf O O O O Hf Hf Hf Hf O Hf O O O Hf O O O O O Hf O Hf O O O O Hf O O O O Hf O O O O O Hf O O O O O O O Ta O O O Ce O O O O O O O Ce Ce O Ce Ce O Ta Ce", "tags": "0001011010000111101011011110001101000101110000011001111010000110010101112222112111222211111122212211222211112211122221122121221111122111212222111111111111111111111111111", "positions_angstrom": [[9.705, 2.914, 5.446], [5.353, 4.503, 6.857], [2.316, 9.972, 5.971], [6.34, 3.737, 10.767], [0.91, 6.389, 7.787], [5.641, 9.473, 14.494], [6.0, 10.249, 11.647], [0.956, 6.766, 6.188], [2.513, 8.545, 10.99], [6.154, 0.969, 8.052], [7.594, 1.298, 5.884], [10.492, 2.656, 8.596], [0.578, 3.699, 7.501], [8.384, 8.403, 10.446], [3.915, 1.915, 11.477], [1.718, 8.933, 12.374], [2.256, 10.017, 10.241], [9.18, 1.547, 6.223], [5.506, 9.99, 10.114], [6.654, 5.392, 6.478], [0.779, 6.071, 18.883], [2.734, 9.436, 15.472], [1.204, 1.643, 8.974], [3.779, 4.987, 14.486], [9.669, 9.306, 12.672], [6.831, 2.975, 13.163], [8.009, 0.774, 18.937], [7.882, 5.614, 7.483], [3.874, 9.891, 6.508], [2.011, 6.292, 8.972], [1.718, 7.489, 10.06], [2.349, 6.334, 12.711], [5.508, 2.968, 6.34], [4.966, 2.921, 15.746], [10.183, 0.298, 5.873], [0.75, 9.684, 6.436], [4.953, 0.424, 5.805], [8.127, 6.978, 9.767], [9.308, 1.839, 7.821], [3.585, 3.73, 15.541], [10.154, 10.465, 10.425], [2.349, 1.826, 11.907], [0.666, 5.363, 5.364], [6.073, 1.426, 6.487], [3.725, 6.947, 6.67], [9.153, 5.271, 6.638], [5.13, 4.514, 8.478], [1.536, 5.001, 9.852], [10.478, 4.866, 10.49], [10.303, 4.247, 6.18], [4.221, 5.457, 6.212], [9.959, 3.442, 9.888], [0.977, 0.071, 9.404], [0.074, 4.736, 12.08], [6.351, 4.783, 9.576], [3.804, 10.355, 8.072], [7.595, 0.097, 11.514], [2.442, 7.147, 5.734], [4.506, 8.368, 6.433], [0.769, 9.697, 8.07], [0.193, 8.203, 5.97], [8.927, 9.681, 11.281], [4.28, 3.384, 12.134], [7.91, 7.113, 8.134], [4.909, 0.551, 9.021], [8.14, 2.206, 15.694], [7.689, 4.542, 8.704], [4.211, 1.765, 9.872], [3.37, 6.848, 8.266], [3.958, 8.057, 11.443], [9.457, 6.076, 10.103], [5.844, 3.931, 12.306], [0.89, 6.45, 24.19], [0.882, 2.447, 22.622], [0.89, 4.973, 22.806], [4.388, 1.196, 24.202], [1.049, 5.687, 14.773], [6.245, 10.079, 19.228], [2.64, 5.299, 24.622], [0.944, 2.193, 20.43], [2.855, 4.266, 16.848], [5.885, 8.026, 15.186], [6.138, 3.859, 23.096], [6.14, 0.047, 24.628], [0.886, 1.192, 24.201], [7.886, 10.226, 22.807], [6.036, 1.105, 20.52], [2.639, 3.51, 20.932], [2.552, 8.877, 20.875], [0.752, 8.753, 18.962], [6.149, 4.905, 19.248], [4.417, 2.369, 20.548], [7.888, 6.448, 24.192], [4.385, 7.696, 22.614], [0.888, 10.228, 22.8], [9.64, 4.834, 19.271], [2.637, 2.489, 24.576], [7.883, 2.449, 22.616], [7.842, 3.599, 19.01], [2.463, 9.921, 19.013], [6.141, 7.739, 24.57], [7.887, 1.197, 24.2], [4.389, 10.224, 22.813], [2.638, 3.857, 23.1], [9.615, 3.567, 20.944], [0.793, 0.744, 18.929], [7.892, 6.166, 18.89], [6.163, 6.324, 20.748], [6.138, 9.11, 23.098], [9.637, 9.113, 23.086], [9.661, 10.165, 19.388], [6.278, 1.63, 16.278], [2.655, 6.378, 20.636], [4.389, 6.443, 24.197], [2.632, 7.742, 24.567], [9.63, 2.493, 24.578], [7.884, 7.698, 22.607], [0.88, 7.391, 20.473], [1.323, 9.972, 14.755], [9.639, 5.304, 24.62], [4.387, 4.972, 22.807], [9.67, 1.071, 20.816], [9.638, 7.744, 24.557], [4.386, 7.503, 20.465], [4.385, 2.445, 22.617], [2.637, 9.11, 23.092], [7.793, 8.711, 18.718], [4.07, 9.937, 14.662], [9.594, 6.3, 20.75], [6.242, 8.859, 20.947], [7.874, 7.464, 20.516], [9.639, 0.049, 24.618], [6.138, 5.297, 24.62], [9.532, 8.859, 20.928], [2.559, 2.804, 14.637], [7.904, 2.231, 20.478], [2.634, 0.047, 24.621], [5.52, 0.6, 17.68], [7.888, 4.976, 22.804], [0.89, 7.698, 22.603], [6.135, 2.49, 24.571], [9.636, 3.861, 23.101], [6.177, 3.63, 20.982], [2.938, 1.093, 20.088], [4.427, 9.041, 19.1], [4.624, 3.524, 18.94], [2.646, 7.856, 15.019], [9.401, 7.061, 15.246], [10.372, 3.43, 14.616], [8.565, 2.86, 14.044], [4.987, 0.914, 12.183], [8.279, 4.771, 14.388], [5.76, 5.472, 12.721], [0.725, 7.645, 13.909], [9.385, 4.994, 17.165], [4.521, 6.196, 18.879], [9.566, 1.628, 12.94], [6.549, 0.19, 14.973], [6.69, 6.279, 10.194], [0.736, 3.502, 18.978], [2.72, 9.792, 17.009], [7.424, 6.976, 16.82], [2.653, 4.876, 18.886], [6.348, 5.445, 17.031], [1.936, 4.21, 13.188], [0.824, 0.5, 12.89], [5.9, 9.155, 12.878], [9.834, 5.144, 15.419], [4.324, 6.906, 13.394]]}, "run_times": ["melt and quench of 2 cells with the learned potential PET-MAD, 64 runs (169 atoms): 2,068 to 5,326 s each on 4 vCPUs (AMD EPYC, Intel Xeon).", "r²SCAN relaxation, 127 runs (169 atoms): 461 to 5,617 s each on 16 vCPUs (AMD EPYC, Intel Xeon).", "HSE06 single point, 4 runs (169 atoms): 771 to 1,297 s each on 16 vCPUs (AMD EPYC, Intel Xeon)."]}